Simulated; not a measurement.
{"formula": "CoRhIr", "space_group": "Imm2", "property": "Mössbauer parameters", "of": {"nucleus": "193Ir"}, "method": {"name": "r²SCAN", "program": "dft", "known_error": "These runs use the DFT code's usual PAW data, as the ground state did."}, "notes": ["The hyperfine field rests on the calculated magnetic order, leaves out its orbital and dipolar parts, which can be as large, and isn't given as a value. It has hardly been tested at this nucleus, and may be several times off.", "Spin–orbit coupling is left out, which can move the gradients at and beside Ir. In our tests it moved some heavy elements' by next to nothing, and Bi's in Bi₂Se₃ by over half.", "The gradients are those of the magnetic state, whose order, uneven filling of the orbitals or slight distortion can give a site a gradient or an asymmetry that the structure's symmetry forbids.", "Where the asymmetry is near 1, the signs and Vzz's axis say little.", "The remaining notes are on the crystal's structure and ground state.", "r²SCAN puts the magnetic metals Cr, Fe and Co too low in energy beside many of their compounds, so one that has been made can seem unstable, most of all where that element is among its competing phases.", "r²SCAN can give a metal moments that are too large, or that the real one lacks, and can choose the wrong order."], "caution": "The crystal's structure or ground state is in some doubt; see the notes after the results.", "values": {"sites": {"Ir": {"isomer_shift_mm_per_s": 0.75, "quadrupole_splitting_mm_per_s": -0.74, "Vzz_1e21_V_per_m2": -4.34, "asymmetry": 0.81, "Vzz_axis": "along a (towards a neighbouring Ir)", "contact_hyperfine_field_T": null}}}, "structure": {"cell": {"a": 2.663, "b": 3.715, "c": 7.914}, "sites": [["Co", "2a", 0, 0, 0], ["Rh", "2a", 0, 0, 0.3325], ["Ir", "2a", 0, 0, 0.6613]], "relaxed_in": "r²SCAN", "starting_structure": "a calculated one from the Alexandria database"}, "ground_state": {"method": "r²SCAN", "program": "dft", "energy_above_hull_meV_per_atom": 86, "magnetic_order": "ferromagnetic", "kind_of_order_is_decided_in_this_method": false}, "notes_on_the_results": {"notes": ["The parameters are for atoms at rest. Velocities are for the γ ray of 73 keV. The splitting has the sign of eQVzz, for the ground level's tabulated quadrupole moment Q of +751 mb (Stone, IAEA, INDC(NDS)-0833, 2021).", "At Ir the calculation gives a contact hyperfine field of −58.9 T, counted as positive along the crystal's net spin moment.", "By Löwdin's projections in the DFT code, Ir's d orbitals hold 7.92 electrons, and dxy + dx²−y² − (dxz + dyz)/2 − dz² is +0.06, with z along the axis of Vzz. These counts move charge from anions to cations, so they compare only between sites with like neighbours, and to about 0.03 electron. A positive imbalance makes Vzz more positive, but uneven p orbitals, which aren't counted, often outweigh it.", "The isomer shift is against Ir metal, from the density at the nucleus by a straight line that is fitted to the measured shifts of 7 sites. So few sites make the known error itself unsure, and five of them are complex ions, which we calculated in salts of our own choice.", "The remaining notes are on the crystal's structure and ground state.", "The magnetic order is undecided, since the lowest states are too close to rank with confidence."]}, "run_times": {"this_property": ["r²SCAN single point with electric field gradients (3 atoms, 24,696 k-points, spin-polarised): 99 s on 16 vCPUs (Intel Xeon).", "r²SCAN single point with electric field gradients on a coarser k-mesh as a check (3 atoms, 10,368 k-points, spin-polarised): 8.3 min on 4 vCPUs (Intel Xeon).", "r²SCAN single point (3 atoms, 5,184 k-points, spin-polarised): 5.7 min on 4 vCPUs (Intel Xeon).", "Together these used 82 vCPU-minutes."]}}